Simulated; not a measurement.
{"formula": "Ba2CaWO6", "space_group": "C2/m", "property": "lattice thermal conductivity", "of": {"temperature_K": 300}, "method": {"name": "the phonons' Boltzmann equation with three-phonon, four-phonon and isotope scattering, and wave-like tunnelling between branches, on forces from r²SCAN", "program": "The DFT code, phono3py 4.13 and FourPhonon 1.3, with our own scripts for the force constants", "known_error": "In our test of r²SCAN near 300 K on 7 crystals with such strongly damped phonons, it was typically a factor of 1.4 from the measured value, and mostly too low."}, "notes": ["The conductivity is a mean over directions, for the perfect lattice as it is at 0 K, whether or not that survives to this temperature.", "The force constants were fitted to the forces in 142 randomly displaced supercells, with Born charges found by perturbation theory with r²SCAN.", "The strongest bonds set the cubic forces' share, which says little of a loosely held atom.", "The carriers' medians are weighted by the heat that each mode carries, and that of the free path needn't be the product of the other two. These medians follow whichever modes still carry the heat, so more scattering can raise them.", "Branches are counted from the lowest at each wavevector.", "The phonons' mesh has 810 wavevectors, and a listed mode's share of the heat is that of all its equivalent wavevectors together. The modes nearest Γ also stand for the longer waves that the mesh misses, so their shares, and those of the lowest frequencies, depend on the mesh. The four-phonon rates are sampled at random, so the lifetime and share of a mode that is scattered mostly that way can be far off.", "Tunnelling between branches is in the conductivity, and is left out of the shares of the heat and of the medians.", "The grains' walls are taken to scatter every phonon.", "An element's sites are numbered in the order in which the structure lists them.", "Wavevectors q are in the reciprocal axes of the conventional cell.", "The values leave out spin–orbit coupling.", "The remaining notes are on the crystal's structure and ground state.", "In a wide-gap oxide of Ti, V, Nb, Ta, Mo or W, the gap in r²SCAN is typically 0 to 15% below the measured edge of absorption, by our tests."], "caution": "Some of these results are doubtful; see the notes after them.", "structure": {"cell": {"a": 10.282, "b": 5.933, "c": 5.962, "beta": 125.35}, "sites": [["Ba", "4i", 0.2498, 0, 0.7487], ["Ca", "2a", 0, 0, 0], ["W", "2d", 0, 0.5, 0.5], ["O", "4i", 0.272, 0, 0.2342], ["O", "8j", 0.0195, 0.2708, 0.2922]], "relaxed_in": "r²SCAN", "starting_structure": "a calculated one from the Materials Project"}, "values": {"conductivity_W_per_m_K": 1.3, "conductivity_by_axis_W_per_m_K": {"a": 1.3, "b": 1.3, "c": 1.3}, "isotopically_pure_conductivity_W_per_m_K": 1.3, "conductivity_in_100_nm_grains_W_per_m_K": 1.3, "frequency_below_which_heat_is_carried_in_100_nm_grains_cm-1": {"50%": 115, "90%": 373}, "percent_of_heat_by_the_lowest_three_branches_in_100_nm_grains": 29, "lattice_thermal_diffusivity_mm2_per_s": 0.57, "isochoric_heat_capacity_MJ_per_m3_K": 2.28, "heat_carriers": {"median_free_path_nm": 1.5, "median_speed_km_per_s": 1.9, "median_lifetime_ps": 0.82, "percent_of_heat_capacity_that_carries_half_the_heat": 11}, "frequency_below_which_heat_is_carried_cm-1": {"50%": 113, "90%": 372}, "percent_of_heat_by_frequency_cm-1": {"0 to 50": 18, "50 to 100": 27, "100 to 150": 20, "150 to 200": 3, "200 to 250": 3, "250 to 300": 7, "300 to 350": 11, "350 to 400": 7, "over 400": 5}, "percent_of_heat_by_branch": {"1": 9, "2": 17, "3": 4, "4": 10, "5": 3, "6": 2, "7 to 30": 56}, "modes_that_carry_the_most_heat": [{"branch": 4, "at": "q = (0, 0, 1/9)", "equivalent_wavevectors": 2, "frequency_cm-1": 41, "speed_km_per_s": 5.1, "lifetime_ps": 5.8, "percent_of_heat": 2.2}, {"branch": 4, "at": "q = (1/5, 0, 0)", "equivalent_wavevectors": 2, "frequency_cm-1": 45, "speed_km_per_s": 5.3, "lifetime_ps": 4.0, "percent_of_heat": 1.7}, {"branch": 2, "at": "q = (1/5, 0, 0)", "equivalent_wavevectors": 2, "frequency_cm-1": 24, "speed_km_per_s": 2.9, "lifetime_ps": 9.4, "percent_of_heat": 1.2}, {"branch": 2, "at": "q = (0, 0, 1/9)", "equivalent_wavevectors": 2, "frequency_cm-1": 24, "speed_km_per_s": 3.0, "lifetime_ps": 6.6, "percent_of_heat": 0.9}, {"branch": 2, "at": "q = (1/5, 0, −1/9)", "equivalent_wavevectors": 2, "frequency_cm-1": 23, "speed_km_per_s": 3.1, "lifetime_ps": 5.4, "percent_of_heat": 0.7}, {"branch": 2, "at": "q = (1/5, 1/9, 0)", "equivalent_wavevectors": 4, "frequency_cm-1": 32, "speed_km_per_s": 3.1, "lifetime_ps": 2.8, "percent_of_heat": 0.7}, {"branch": 4, "at": "q = (1/5, 0, −2/9)", "equivalent_wavevectors": 2, "frequency_cm-1": 63, "speed_km_per_s": 3.8, "lifetime_ps": 3.7, "percent_of_heat": 0.6}, {"branch": 2, "at": "q = (1/5, 1/9, −1/9)", "equivalent_wavevectors": 4, "frequency_cm-1": 30, "speed_km_per_s": 3.0, "lifetime_ps": 2.4, "percent_of_heat": 0.5}], "heat_capacity_weighted_anharmonic_linewidth_percent_of_frequency": 5.8, "cubic_forces_at_classical_thermal_displacements_percent_of_harmonic": 16, "four_phonon_percent_of_heat_carrying_phonons_scattering": 26, "tunnelling_percent_of_conductivity": 27}, "ground_state": {"method": "r²SCAN", "program": "dft", "energy_above_hull_meV_per_atom": 0, "magnetic_order": "none"}, "notes_on_the_results": {"notes": ["The conductivity would be 40% higher without four-phonon scattering, and 3% lower in the relaxation-time approximation.", "Our own correction for the longest sound waves, which phono3py's mesh samples poorly, gives 4% of the conductivity.", "Tunnelling isn't calculated again for the mean values without four-phonon scattering, with one isotope of each element and in grains, but is held at 0.35 W/(m K).", "By the fitted force constants, the lowest optical mode at Γ is 23 cm⁻¹, with 99% of its kinetic energy on O (58% on O2 and 41% on O1); and the lowest mode of the waves that double the cell, at the zone-boundary point q = (1, 0, 0), is 50 cm⁻¹, with 51% of its kinetic energy on Ba and 49% on O (48% on O2). Under 40 cm⁻¹ the fit can be off by tens of cm⁻¹, and can hide a weak instability.", "At 300 K its phonons are strongly damped. Heat then also shifts their frequencies, which is left out, and can change the value by a third or more.", "A separate calculation of its harmonic spectrum, by frozen waves, found no imaginary mode at its own wavevectors."]}, "run_times": {"this_property": ["Drawing of randomly displaced supercells: 1 s on 4 vCPUs (AMD EPYC).", "r²SCAN single point, 132 runs: from 7 s (30 atoms, 4 k-points) to 23 s (40 atoms, 2×2×2 k-mesh) on 4 vCPUs (AMD EPYC), summing to 32 min.", "r²SCAN single point, 14 runs (50 atoms): from 10 s (2×2×2 k-mesh) to 36 s (12 k-points) on 16 vCPUs (AMD EPYC), summing to 3.4 min.", "r²SCAN DFPT permittivity and Born charges with their ground state (10 atoms, 4×4×4 k-mesh, further k-points of its own for the field's response): 10 s on 16 vCPUs (AMD EPYC).", "phono3py and FourPhonon, phonon Boltzmann transport with three-phonon scattering and randomly sampled four-phonon processes, after a fit of force constants to given forces (10 atoms, 810 three-phonon q-points): 3.1 min on 16 vCPUs (Intel Xeon).", "Together these used 3.9 vCPU-hours."]}}